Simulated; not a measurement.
{"material": "amorphous Al₃₉Zn₃₇Si₂₄ oxide", "family": "silicate glasses and oxynitrides", "design": {"base": "Al", "second": "Si", "second_percent": 24, "third": "Zn", "third_percent": 37, "fourth": null, "fourth_percent": 0, "nitrogen": 0}, "nominal_atomic_percent": {"Al": 16.02, "O": 58.93, "Si": 9.86, "Zn": 15.2}, "method": "One cell of this glass, which learned potentials quenched from the melt and DFT then relaxed. One cell's values scatter about the glass's. Springs kept the hot anions from pairing. So fast a quench leaves more disorder than a real glass has, and the composition may really crystallise or unmix. VASP then calculated the cells in r²SCAN+rVV10 at one k-point, without spin. A cell counts as relaxed if no force is over 0.15 eV/Å. A learned potential proposes how the ions follow a strain or a field, and directions in which it slides are pinned. That can leave one cell's modulus a fifth too high. The moduli are Voigt's averages, an upper bound. Neighbours are counted within 1.32 times the cation's usual distance to its three nearest anions, and their means are over the cations. The mean bond length averages each kind of bond's median. The formation energy is from the elements' crystals and molecules, whose runs had their own cutoff and k-meshes, with no correction. The electrons' responses are plain r²SCAN's. The spectrum is of independent electrons on a finer mesh, with the empty bands raised by HSE06's shift. Tauc's line is fitted where α is 30,000 to 200,000 per cm, and no gap is given where it ends well below the cells' lowest transitions. The index is at 633 nm, from ε∞ in a finite field, with that spectrum's dispersion.", "check_against_measurements": {"summary": "Against measurements on dense films and bulk glasses of oxides and oxynitrides, this method's mean error, and its root-mean-square error in a change, were: density 1% low and 5% (45 cases); Young's modulus 18% low and 21% (29 cases); index 1% high and 3% (34 cases); dielectric constant κ 3% low and 37% (76 cases); Tauc gap 13% low and 23% (31 cases, and 1 with no value). Over amorphous materials of all sorts, they were 1% high and 2% for 50 bond lengths, and 1% high and 13% for 53 coordination numbers. No formation energy or thermal conductivity was compared.", "properties": {"density": {"bar": "met", "least_change_taken_as_resolved": "12%"}, "Young's modulus": {"bar": "missed, with an error in a change of 21% (23% among films), against a bar of 11% and 64% for predicting no change", "least_change_taken_as_resolved": "26%"}, "refractive index": {"bar": "missed, with an error in a change of 4.1% among films, against a bar of 3.5% and 19% for predicting no change", "least_change_taken_as_resolved": "7%"}, "dielectric constant κ": {"bar": "missed, with an error in a change of 37% (45% among films), against a bar of 15% and 90% for predicting no change", "least_change_taken_as_resolved": "57%"}, "Tauc gap": {"bar": "missed, with an error in a change of 23%, against a bar of 9% and 39% for predicting no change", "least_change_taken_as_resolved": "26%"}, "mean bond length": {"bar": "missed, with an error in a change of 2.7% among films, against a bar of 2% and 22% for predicting no change", "least_change_taken_as_resolved": "4%"}, "mean coordination number": {"bar": "missed, with an error in a change of 13% (15% among films), against a bar of 10% and 69% for predicting no change", "least_change_taken_as_resolved": "17%"}}}, "atoms_in_the_cell": {"Al": 16, "O": 57, "Si": 9, "Zn": 15}, "density_g_per_cm3": 3.634, "youngs_modulus_gpa": 92.644, "mean_coordination": 4.275, "mean_bond_length_angstrom": 1.824, "formation_energy_ev_per_atom": -2.633, "bulk_modulus_gpa": 57.487, "shear_modulus_gpa": 37.617, "failures": [], "structure_from_the_learned_potential": {"cubic_cell_side_angstrom": 10.611, "positions_angstrom": {"Al": [[3.008, 3.679, 10.442], [4.022, 1.927, 4.97], [7.478, 9.28, 5.228], [8.875, 7.279, 9.239], [1.716, 9.611, 6.71], [8.493, 9.033, 2.233], [0.647, 5.716, 4.604], [6.984, 8.126, 0.187], [9.521, 10.378, 10.205], [0.396, 8.044, 2.605], [8.478, 6.849, 6.067], [4.589, 9.903, 6.071], [5.472, 7.898, 8.592], [0.223, 0.437, 2.195], [3.302, 6.96, 3.237], [9.202, 9.988, 7.409]], "O": [[5.258, 10.579, 1.58], [2.929, 9.339, 5.368], [10.139, 9.523, 1.537], [4.938, 1.035, 6.183], [4.661, 6.493, 7.965], [6.908, 8.146, 2.023], [4.691, 6.528, 4.159], [8.158, 9.99, 3.701], [3.514, 8.755, 2.847], [2.662, 0.251, 7.486], [3.274, 0.688, 3.83], [0.69, 6.957, 1.253], [2.536, 7.789, 10.344], [8.335, 6.881, 0.267], [0.157, 10.441, 6.681], [1.824, 5.025, 10.52], [2.989, 4.283, 7.876], [8.529, 8.538, 6.525], [10.337, 1.617, 3.416], [9.626, 1.22, 0.778], [7.853, 5.66, 7.184], [7.22, 7.817, 8.893], [5.042, 2.544, 3.714], [0.104, 4.301, 3.805], [4.48, 4.536, 9.827], [3.318, 0.028, 10.264], [9.381, 3.626, 1.745], [1.726, 0.952, 1.499], [8.345, 2.906, 4.059], [9.358, 3.402, 9.797], [7.255, 2.42, 0.615], [9.36, 7.611, 3.018], [1.594, 8.131, 7.547], [5.638, 4.062, 7.639], [7.784, 2.991, 6.915], [7.917, 0.232, 6.219], [1.105, 9.665, 3.371], [5.833, 1.307, 9.1], [6.84, 5.351, 2.923], [5.747, 9.393, 4.872], [3.279, 6.197, 1.697], [8.989, 0.694, 8.662], [1.613, 5.21, 5.997], [7.915, 9.747, 0.361], [0.637, 3.078, 7.357], [0.772, 0.034, 9.78], [5.002, 9.276, 7.629], [7.218, 7.197, 4.862], [6.355, 4.74, 5.286], [10.186, 6.227, 8.74], [1.996, 2.339, 9.798], [10.065, 6.47, 5.599], [5.297, 8.259, 10.324], [1.574, 6.978, 3.756], [4.048, 2.778, 0.878], [9.7, 8.888, 9.05], [2.73, 2.827, 5.661]], "Si": [[6.972, 4.392, 6.772], [9.76, 3.16, 3.279], [6.209, 6.055, 4.267], [1.976, 3.785, 6.677], [4.43, 4.958, 8.259], [1.985, 0.88, 10.533], [8.859, 2.643, 0.543], [2.107, 6.51, 0.645], [2.666, 9.815, 3.799]], "Zn": [[9.303, 2.56, 8.027], [6.504, 0.49, 0.187], [4.277, 1.509, 2.208], [8.274, 6.296, 2.089], [4.247, 0.308, 8.592], [8.676, 1.064, 4.619], [3.888, 9.094, 0.655], [0.054, 4.764, 9.813], [6.622, 1.373, 7.27], [5.688, 9.345, 2.957], [5.61, 2.945, 10.292], [1.135, 8.646, 9.345], [6.607, 3.466, 3.5], [1.104, 1.279, 7.917], [0.667, 6.552, 7.186]]}}, "structure_relaxed_by_dft": {"cubic_cell_side_angstrom": 10.56, "positions_angstrom": {"Al": [[2.967, 3.657, 10.179], [4.03, 1.947, 4.909], [7.444, 9.211, 5.204], [8.813, 7.244, 9.173], [1.725, 9.56, 6.678], [8.438, 8.987, 2.218], [0.705, 5.678, 4.613], [6.928, 8.069, 0.185], [9.463, 10.32, 10.164], [0.388, 7.985, 2.588], [8.455, 6.796, 6.028], [4.559, 9.884, 6.046], [5.426, 7.874, 8.538], [0.215, 0.42, 2.195], [3.296, 6.921, 3.229], [9.164, 9.94, 7.381]], "O": [[5.193, 10.546, 1.587], [2.919, 9.271, 5.333], [10.083, 9.461, 1.509], [4.962, 1.058, 6.105], [4.621, 6.486, 7.857], [6.859, 8.098, 2.017], [4.661, 6.475, 4.163], [8.098, 9.954, 3.675], [3.488, 8.709, 2.816], [2.705, 0.253, 7.411], [3.237, 0.696, 3.817], [0.668, 6.867, 1.256], [2.514, 7.734, 10.31], [8.289, 6.829, 0.253], [0.177, 10.401, 6.665], [1.8, 4.983, 10.445], [2.976, 4.204, 7.964], [8.526, 8.481, 6.481], [10.296, 1.59, 3.428], [9.558, 1.215, 0.797], [7.815, 5.624, 7.152], [7.165, 7.778, 8.839], [4.974, 2.575, 3.601], [0.192, 4.243, 3.837], [4.511, 4.606, 9.809], [3.285, 0.007, 10.208], [9.399, 3.633, 1.752], [1.708, 0.978, 1.496], [8.311, 2.92, 4.03], [9.251, 3.409, 9.768], [7.196, 2.454, 0.728], [9.306, 7.573, 3.018], [1.617, 8.091, 7.528], [5.608, 4.035, 7.589], [7.768, 2.955, 6.864], [7.881, 0.207, 6.198], [1.087, 9.612, 3.339], [5.833, 1.344, 9.083], [6.792, 5.316, 2.871], [5.71, 9.318, 4.865], [3.268, 6.133, 1.706], [8.936, 0.701, 8.631], [1.706, 5.225, 6.011], [7.859, 9.696, 0.368], [0.622, 3.083, 7.285], [0.747, 10.551, 9.763], [5.005, 9.277, 7.603], [7.193, 7.147, 4.831], [6.335, 4.682, 5.236], [10.128, 6.196, 8.707], [1.909, 2.286, 9.657], [10.04, 6.386, 5.587], [5.243, 8.196, 10.274], [1.572, 6.955, 3.745], [3.94, 2.714, 0.712], [9.63, 8.847, 8.995], [2.778, 2.85, 5.664]], "Si": [[6.949, 4.348, 6.721], [9.755, 3.146, 3.29], [6.18, 6.002, 4.237], [1.991, 3.777, 6.679], [4.44, 4.961, 8.228], [1.957, 0.867, 10.475], [8.804, 2.646, 0.579], [2.101, 6.441, 0.649], [2.646, 9.764, 3.778]], "Zn": [[9.281, 2.562, 7.998], [6.452, 0.5, 0.221], [4.132, 1.531, 2.132], [8.24, 6.255, 2.077], [4.249, 0.341, 8.578], [8.601, 1.076, 4.609], [3.857, 9.04, 0.683], [10.527, 4.801, 9.895], [6.609, 1.349, 7.255], [5.667, 9.328, 2.956], [5.606, 2.994, 10.271], [1.118, 8.591, 9.318], [6.581, 3.415, 3.36], [1.144, 1.288, 7.851], [0.686, 6.514, 7.186]]}}, "run_times": ["melt and quench on the learned potential PET-MAD-S 1.6 (with VASP's single points, to correct its pressure), 4 runs (100 atoms): 6,218 to 9,581 s each on 4 vCPUs (AMD EPYC).", "r²SCAN+rVV10 relaxation in VASP, 6 runs (97 to 102 atoms): 524 to 2,001 s each on 16 vCPUs (AMD EPYC, Intel Xeon).", "r²SCAN response to a field in VASP, 4 runs (100 to 102 atoms): 1,202 to 1,658 s each on 16 vCPUs (AMD EPYC, Intel Xeon).", "r²SCAN+rVV10 force constants in VASP, 4 runs (100 to 102 atoms): 963 to 1,783 s each on 16 vCPUs (AMD EPYC, Intel Xeon).", "r²SCAN+rVV10 elastic constants in VASP, 5 runs (97 to 102 atoms): 1,878 to 2,167 s each on 16 vCPUs (AMD EPYC, Intel Xeon).", "HSE06 levels in VASP, 4 runs (100 to 102 atoms): 111 to 194 s each on 16 vCPUs (AMD EPYC, Intel Xeon).", "r²SCAN optical spectrum in VASP, 4 runs (100 to 102 atoms): 404 to 962 s each on 16 vCPUs (AMD EPYC).", "melt and quench on the learned potential PET-MAD-S 1.6 (with VASP's single points, to correct its pressure), 2 runs (97 to 102 atoms): 2,617 to 3,135 s each on 16 vCPUs (AMD EPYC).", "r²SCAN+rVV10 elastic constants in VASP, with no result: 2,189 s on 16 vCPUs (AMD EPYC)."]}